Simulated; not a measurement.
{"formula": "C6H4ClN3", "space_group": "Fdd2", "property": "orbital make-up of the electronic states", "method": {"name": "r²SCAN+rVV10, with Löwdin's projections of the states", "program": "our DFT code", "known_error": "In our tests on 61 crystals, our DFT code and VASP agreed within 0.05 eV on a centre and 1 point on a share nine times in ten, but another choice of orbitals often changes a share by 10 to 60% of itself, and typically moves a centre by 0.1 eV, or by 0.3 for an early metal's d and 0.7 for a metal's p."}, "notes": ["Our DFT code projects the states on free atoms' orbitals, made orthogonal by Löwdin's method, and our own script averages over energy, so counts and shares are approximate.", "A shell's centre is the mean energy of the middle 80% of its filled states, over all its element's atoms, and its marks are the means around their 10% and 90% points. Its count includes its share of the bonds, so a formally empty shell has one too.", "Energies are from the valence-band top, and states are counted down to −12 eV. A shell may have gaps between its marks, so its centre is a mean and needn't be a level. Weight in a distant band can pull a mark far out, and the centre too.", "The shares of the highest filled and the lowest empty state are means over any states that are degenerate with them. Those within 0.3 eV can differ, since a flatter band nearby can outweigh that state.", "The rest of the states lies in shells that aren't named, such as most elements' outer s, or in no orbital, as between the atoms.", "The remaining notes are on the crystal's structure and ground state.", "In a crystal of molecules, the gap in r²SCAN+rVV10 was typically 35 to 45% narrower than by G₀W₀ in our tests."], "caution": "Some of these results are doubtful; see the notes after them.", "values": {"filled_shells": {"C 2p": {"electrons_per_atom": 2.8, "centre_eV": -4.69, "lower_mark_eV": -9.7, "upper_mark_eV": -0.7}, "H 1s": {"electrons_per_atom": 0.7, "centre_eV": -5.64, "lower_mark_eV": -9.9, "upper_mark_eV": -3.1}, "N 2p": {"electrons_per_atom": 3.1, "centre_eV": -4.74, "lower_mark_eV": -10.0, "upper_mark_eV": -1.0}, "Cl 3p": {"electrons_per_atom": 4.8, "centre_eV": -3.47, "lower_mark_eV": -7.9, "upper_mark_eV": -1.6}}, "shares_within_0.3_eV_of_the_valence_band_top_percent": {"C 2p": 64, "N 2p": 27, "Cl 3p": 9, "the rest": 1}, "shares_within_0.3_eV_of_the_conduction_band_bottom_percent": {"N 2p": 51, "C 2p": 40, "Cl 3p": 4, "the rest": 6}, "shares_of_the_highest_filled_state_percent": {"C 2p": 63, "N 2p": 25, "Cl 3p": 12, "the rest": 1}, "shares_of_the_lowest_empty_state_percent": {"N 2p": 50, "C 2p": 33, "Cl 3p": 8, "the rest": 9}}, "structure": {"cell": {"a": 14.272, "b": 22.187, "c": 7.869}, "sites": [["C", "16b", 0.017, 0.1281, 0], ["C", "16b", 0.0323, 0.1895, 0.9671], ["C", "16b", 0.0723, 0.4144, 0.0909], ["C", "16b", 0.0802, 0.0832, 0.9542], ["C", "16b", 0.0892, 0.3528, 0.1245], ["C", "16b", 0.1145, 0.2086, 0.8863], ["H", "16b", 0.0081, 0.4268, 0.0261], ["H", "16b", 0.0368, 0.32, 0.0881], ["H", "16b", 0.0675, 0.0361, 0.9806], ["H", "16b", 0.1234, 0.5057, 0.1084], ["N", "16b", 0.044, 0.2789, 0.525], ["N", "16b", 0.0683, 0.3721, 0.5771], ["N", "16b", 0.1041, 0.3162, 0.591], ["Cl", "16b", 0.1264, 0.4329, 0.6553]], "relaxed_in": "r²SCAN+rVV10", "starting_structure": "a measured one from the Crystallography Open Database"}, "ground_state": {"method": "r²SCAN+rVV10", "program": "our DFT code", "energy_above_hull_meV_per_atom": 465, "magnetic_order": "none"}, "notes_on_the_results": {"notes": ["What a shell has below the lowest energy that is counted, as in the 2s bands of N, O and F, is left out, so its count can be short. That limit may run through a band here, so the marks and centres of N 2p may depend on it.", "The remaining notes are on the crystal's structure and ground state.", "Its volume ends 7% smaller than in the measured structure from which it began. The calculation leaves out thermal and zero-point expansion.", "Another structure of this formula, in space group P2_1/c, made of separate C₆H₄N₃Cl molecules whose atoms are bonded differently, lies 159 meV per atom below the crystal."]}, "run_times": {"this_property": ["Our DFT code, r²SCAN+rVV10 single point with density of states (56 atoms, 4×4×4 k-mesh, 9×9×9 k-mesh for the density of states): 6.2 min on 16 vCPUs (Intel Xeon)."]}}